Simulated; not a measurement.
{"formula": "Tl3Cr2O8", "space_group": "R-3m", "property": "refractive index and optical absorption", "method": {"name": "r²SCAN+rVV10 by independent particles, moved to HSE06's gap, without excitons, local fields, phonons or spin–orbit coupling", "program": "dft", "known_error": "We have no test on magnets, and in our tests on 54 other crystals with direct gaps over 1.2 eV, it missed the refractive index measured below the gap by 3% on average."}, "notes": ["The onsets share the error of HSE06's gap. We have no test on such magnets, and in our tests on 44 magnetic insulators of 3d metals HSE06 missed the measured gap by 0.7 eV on average.", "The remaining notes are on the crystal's structure and ground state.", "r²SCAN+rVV10 can choose the wrong magnetic order, or give one to a crystal that really has none."], "caution": "Some of these results are doubtful; see the notes after them.", "structure": {"cell": {"a": 5.704, "c": 21.128}, "sites": [["Tl", "3a", 0, 0, 0], ["Tl", "6c", 0, 0, 0.1977], ["Cr", "6c", 0, 0, 0.3943], ["O", "6c", 0, 0, 0.3181], ["O", "18h", 0.159, 0.841, 0.5803]], "relaxed_in": "r²SCAN+rVV10", "starting_structure": "a calculated one from the Alexandria database"}, "values": {"refractive_index_at_long_wavelengths": 2.79, "electronic_permittivity": 7.81, "refractive_index_at_589_nm": 2.61, "refractive_index_at_589_nm_by_polarisation": {"across c": 2.7, "along c": 2.43}, "birefringence_at_long_wavelengths": 0.294, "birefringence_at_589_nm": 0.275, "abbe_number": null, "onset_of_direct_absorption_at_1_per_μm_eV": 0.91, "onset_above_band_gap_eV": 0.15, "onset_of_direct_absorption_at_10_per_μm_eV": 0.91, "direct_absorption_at_589_nm_per_μm": 2.5, "efficiency_of_an_ideal_solar_cell_0.5_μm_thick_by_direct_absorption_percent": 17.0}, "ground_state": {"method": "r²SCAN+rVV10", "program": "dft", "energy_above_hull_meV_per_atom": 28, "magnetic_order": "antiferromagnetic"}, "notes_on_the_results": {"notes": ["Every transition is moved up by 0.59 eV, which makes the least direct gap 0.91 eV, as in HSE06. The band gap in HSE06 is 0.76 eV, and without phonons nothing is absorbed between the two.", "The transition across r²SCAN+rVV10's least direct gap is forbidden or nearly so: its Kane energy 2|p|²/m is under 0.01 eV. No transition at that point up to 3.0 eV higher has a mean Kane energy of 1 eV. But absorption is strong just above that gap, so the transition across the least direct gap doesn't describe the edge.", "Up to 8 eV, the mean ε₂, smoothed by 0.1 eV, has 5 peaks, of which the lowest in energy and the most prominent are 3.3 at 1.8 eV, 6.1 at 2.6 eV, 6.8 at 4.4 eV and 8.8 at 6.2 eV.", "Light of 589 nm lies above the direct gap, so the index there is the real part of a complex one, which we haven't tested and which can change fast with the wavelength. The mean index rises by 0.7238 from 656 to 486 nm, for an Abbe number of 2.2, which doesn't count, since the crystal absorbs at or near those wavelengths.", "Sunlight (AM1.5G) offers 57.0 mA/cm² above the band gap of 0.76 eV, of which a film 500 nm thick on a mirror, with no reflection at its front, absorbs 39.3 by direct transitions. With only the radiative loss of a perfect absorber with that gap, a film's efficiency would be 17.0%. That is as uncertain as the absorption near the edge.", "The shift exceeds the gap that it corrects, so the strength of the absorption near the edge is uncertain. Where that absorption is strong, the index is uncertain too, even at long wavelengths. In a magnet one shift for all transitions is crude, and those within an ion's own shell, which colour many such crystals, are missing. Its magnetic order, with its orbitals, has less symmetry than the given structure, and so adds to any difference between polarisations. Domains, or warmth, would average that part out. If p, d or f levels of Tl form a band edge, spin–orbit coupling mixes them, which can brighten a weak or forbidden transition, though not one that parity forbids.", "The order of its spins splits polarisations that the given structure makes alike, so the spread of the onsets is unsure, and the birefringence may owe something to that order.", "The remaining notes are on the crystal's structure and ground state.", "In r²SCAN+rVV10, a gap as narrow as this crystal's is often half the real one, or less."]}, "run_times": {"this_property": ["HSE06 single point with band energies, 2 runs (26 atoms, 24 k-points, spin-polarised): 92 s (bands at 5 k-points) and 2.2 min (bands at 9 k-points) on 16 vCPUs (Intel Xeon).", "PBEsol+U single point (26 atoms, 9 k-points, spin-polarised): 15 s on 4 vCPUs (Intel Xeon).", "HSE06 single point (26 atoms, 24 k-points, spin-polarised): 46 s on 16 vCPUs (Intel Xeon).", "r²SCAN+rVV10 single point with independent-particle optics (26 atoms, 250 k-points, 218 bands, k·p interpolation between the k-points, spin-polarised): 6.7 min on 16 vCPUs (Intel Xeon).", "r²SCAN+rVV10 single point with independent-particle optics (26 atoms, 250 k-points, 1 k-point for the optics, 51 empty bands, spin-polarised): 3.1 min on 16 vCPUs (Intel Xeon).", "Together these used 3.8 vCPU-hours."]}}